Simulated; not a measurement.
{"material": "amorphous La₀.₉Sn₀.₁O₁.₅₅ on GaN", "family": "amorphous insulators on GaN and silicon carbide", "design": {"channel": "GaN", "host": "La", "guest": "Sn", "share": 0.1, "nitrogen": 0}, "what": "one cell of amorphous La₀.₉Sn₀.₁O₁.₅₅", "formula": "La32Sn4O56", "method": "Quenched from the melt with the learned potential PET-MAD, which also gave the vibrations, and relaxed with its cell in r²SCAN (our DFT code). The gap with vibrations is from one snapshot, so its difference from the gap at rest is noisy. A gap is at Γ. It passes over one filled level for every 20 anions, and up to as many empty ones that are spread over fewer than ten atoms. The optical permittivity is from r²SCAN in VASP.", "check_against_measurements": {"summary": "Barriers for holes were compared with 18 photoemission values from three groups, mostly of simple oxides on GaN. A change of insulator within one group's values was 0.63 eV off, against 1.03 eV for predicting no change, but among the metal oxides alone it was hardly better than predicting no change. Barriers for electrons failed the same check (1.6 eV off, no better than no change), and oxynitrides, the interface's own dipole and the other properties are unchecked.", "properties": {"barrier for holes": {"bar": "missed, with an error in a change of 0.63 eV, where 0.5 was allowed and predicting no change gives 1.03", "least_change_taken_as_resolved": "0.65 eV"}}, "failed": {"barrier for electrons": "an error in a change of 1.63 eV, against a bar of 0.50 and 1.60 for predicting no change"}}, "known_limit": "Against 12 measured cases on GaN and SiC, ten of this method's conduction edges were within about 0.8 eV, as often high as low. MgO's was about 3 eV too low, and that of an oxide of Al and Ti 1.5 eV too high. So a change in the barrier for electrons between insulators was no better than predicting none.", "caveats": ["By our own rule, a cell is partly crystallised if its cations' strongest Bragg peak is over half a perfect crystal's. Glassy ones have 0.15 to 0.4 of it, and some lie between.", "The hybrid's gaps of these glasses can miss those of real films by about 2 eV either way. Silica's is 9.9 eV against a measured 8.9 (Afanas'ev and Stesmans, 2000), and MgO's barriers on GaN are 2.3 eV for holes and 0.1 for electrons, against a measured 1.2 and 2.8 (Supardan and colleagues, 2019)."], "quench_ps": 13.8, "partly_crystallised": true, "density_g_cm3": 6.357, "optical_permittivity_zz": 4.297, "gap_ev": {"r2scan": 3.333, "hse06": 4.328, "dielectric_dependent_pbe0": 4.917, "dielectric_dependent_pbe0_with_vibrations": 4.975}, "cations": {"La": {"anions_around": 6.688, "median_bond_angstrom": 2.481}, "Sn": {"anions_around": 5.25, "median_bond_angstrom": 2.074}}, "largest_force_left_ev_angstrom": 0.275, "structure_from_learned_potential": {"lattice_angstrom": [[11.58, 0.0, 0.0], [0.0, 11.58, 0.0], [0.0, 0.0, 11.58]], "sites_fractional": [["La", 0.0992, 0.1187, 0.7793], ["O", 0.7984, 0.7734, 0.139], ["O", 0.2846, 0.031, 0.4591], ["La", 0.6217, 0.4076, 0.776], ["La", 0.1606, 0.9591, 0.0819], ["O", 0.2464, 0.2546, 0.7308], ["La", 0.8441, 0.6343, 0.6655], ["O", 0.033, 0.9899, 0.3803], ["O", 0.9876, 0.2258, 0.1506], ["O", 0.7447, 0.2735, 0.175], ["O", 0.348, 0.5556, 0.4096], ["La", 0.9228, 0.9579, 0.5505], ["O", 0.3643, 0.8958, 0.1168], ["O", 0.0131, 0.1427, 0.5911], ["La", 0.5708, 0.2923, 0.0688], ["La", 0.8954, 0.3141, 0.573], ["O", 0.8295, 0.5612, 0.4868], ["La", 0.4103, 0.0997, 0.8806], ["La", 0.917, 0.4505, 0.9055], ["O", 0.5698, 0.4866, 0.9585], ["O", 0.6145, 0.6028, 0.6824], ["La", 0.3914, 0.0261, 0.2742], ["O", 0.3804, 0.4489, 0.721], ["O", 0.3665, 0.3416, 0.0837], ["O", 0.7598, 0.3357, 0.9421], ["O", 0.0095, 0.2632, 0.8928], ["O", 0.5705, 0.6779, 0.427], ["La", 0.6454, 0.4837, 0.4232], ["La", 0.6086, 0.9265, 0.0861], ["La", 0.8964, 0.9368, 0.2336], ["La", 0.6891, 0.5899, 0.0834], ["Sn", 0.3695, 0.7808, 0.9835], ["O", 0.2807, 0.3103, 0.4838], ["O", 0.0411, 0.7935, 0.5672], ["La", 0.8828, 0.665, 0.3196], ["O", 0.5177, 0.1007, 0.0513], ["O", 0.1755, 0.4211, 0.2322], ["La", 0.8966, 0.3731, 0.2523], ["La", 0.6776, 0.1534, 0.3345], ["La", 0.4215, 0.621, 0.5938], ["O", 0.7514, 0.0435, 0.4839], ["O", 0.2233, 0.6186, 0.6325], ["O", 0.7575, 0.5283, 0.2623], ["La", 0.4422, 0.6862, 0.2667], ["O", 0.493, 0.211, 0.2882], ["O", 0.999, 0.6451, 0.8125], ["O", 0.8294, 0.8295, 0.4053], ["O", 0.2341, 0.9648, 0.714], ["O", 0.9342, 0.5327, 0.0948], ["La", 0.1416, 0.7739, 0.7411], ["La", 0.1673, 0.276, 0.0697], ["Sn", 0.3595, 0.9841, 0.6023], ["O", 0.0174, 0.3313, 0.4127], ["O", 0.7426, 0.8424, 0.6751], ["O", 0.218, 0.1078, 0.9527], ["O", 0.4723, 0.902, 0.8976], ["O", 0.9567, 0.9355, 0.7786], ["La", 0.5988, 0.7513, 0.8197], ["La", 0.1496, 0.8159, 0.3924], ["La", 0.1266, 0.5935, 0.1336], ["La", 0.9027, 0.7919, 0.9572], ["O", 0.219, 0.1209, 0.2196], ["O", 0.9637, 0.9789, 0.0391], ["O", 0.7545, 0.0462, 0.1638], ["O", 0.0636, 0.8083, 0.1979], ["O", 0.1973, 0.8117, 0.9447], ["O", 0.4435, 0.125, 0.6526], ["O", 0.8147, 0.4417, 0.7214], ["O", 0.5422, 0.7304, 0.0563], ["O", 0.5049, 0.2705, 0.8668], ["O", 0.7327, 0.9009, 0.9176], ["La", 0.3777, 0.4929, 0.9483], ["La", 0.6389, 0.8636, 0.4785], ["La", 0.1519, 0.4871, 0.4568], ["Sn", 0.3838, 0.2933, 0.6251], ["O", 0.7664, 0.6507, 0.8976], ["O", 0.5316, 0.3629, 0.5639], ["O", 0.3962, 0.6758, 0.8435], ["O", 0.3209, 0.6399, 0.0887], ["O", 0.3335, 0.8243, 0.3498], ["O", 0.5264, 0.4925, 0.2348], ["La", 0.8532, 0.1659, 0.0233], ["La", 0.1733, 0.4546, 0.7551], ["O", 0.5739, 0.9454, 0.3042], ["La", 0.1325, 0.1653, 0.4069], ["O", 0.4589, 0.8472, 0.6052], ["La", 0.3743, 0.3757, 0.2899], ["Sn", 0.7795, 0.9915, 0.7743], ["O", 0.7696, 0.3185, 0.4167], ["O", 0.0802, 0.6247, 0.3403], ["O", 0.0387, 0.4416, 0.6254], ["O", 0.1604, 0.4634, 0.9605]]}, "structure_after_r2scan": {"lattice_angstrom": [[11.993, -0.076, -0.237], [-0.076, 11.321, 0.341], [-0.237, 0.341, 11.205]], "sites_fractional": [["La", 0.0991, 0.0392, 0.8076], ["O", 0.7905, 0.7914, 0.146], ["O", 0.3224, 0.9947, 0.4667], ["La", 0.6346, 0.4094, 0.7782], ["La", 0.1788, 0.9405, 0.1111], ["O", 0.2569, 0.1714, 0.6976], ["La", 0.8378, 0.6547, 0.6848], ["O", 0.0494, 0.9681, 0.3933], ["O", 0.9777, 0.2963, 0.0973], ["O", 0.7564, 0.2851, 0.2081], ["O", 0.3305, 0.5618, 0.3711], ["La", 0.9321, 0.9435, 0.5553], ["O", 0.377, 0.9321, 0.0652], ["O", 0.032, 0.1094, 0.6159], ["La", 0.589, 0.3084, 0.1004], ["La", 0.9146, 0.2905, 0.6128], ["O", 0.7679, 0.6661, 0.4841], ["La", 0.4061, 0.1127, 0.9006], ["La", 0.9409, 0.4483, 0.9136], ["O", 0.5646, 0.4944, 0.953], ["O", 0.603, 0.5997, 0.691], ["La", 0.4056, 0.0381, 0.2795], ["O", 0.3058, 0.4314, 0.6635], ["O", 0.3757, 0.333, 0.0916], ["O", 0.7542, 0.3455, 0.9466], ["O", 0.9882, 0.2393, 0.8348], ["O", 0.5397, 0.6589, 0.4223], ["La", 0.6603, 0.4913, 0.4231], ["La", 0.6244, 0.937, 0.0933], ["La", 0.9182, 0.9578, 0.2264], ["La", 0.6918, 0.6028, 0.0813], ["Sn", 0.355, 0.7958, 0.954], ["O", 0.3066, 0.2859, 0.4715], ["O", 0.0015, 0.7544, 0.5771], ["La", 0.8932, 0.6935, 0.3308], ["O", 0.5392, 0.122, 0.0509], ["O", 0.1862, 0.4085, 0.242], ["La", 0.9189, 0.3861, 0.2685], ["La", 0.7095, 0.1559, 0.3647], ["La", 0.4177, 0.5979, 0.5788], ["O", 0.784, 0.1082, 0.6203], ["O", 0.2295, 0.659, 0.5681], ["O", 0.7866, 0.5441, 0.2715], ["La", 0.433, 0.7014, 0.2442], ["O", 0.5297, 0.2059, 0.3048], ["O", 0.9868, 0.6484, 0.8349], ["O", 0.7977, 0.9437, 0.4005], ["O", 0.2102, 0.9058, 0.6617], ["O", 0.9438, 0.5661, 0.0799], ["La", 0.1504, 0.7073, 0.7402], ["La", 0.1727, 0.2666, 0.0998], ["Sn", 0.3734, 0.9585, 0.6403], ["O", 0.0339, 0.3013, 0.434], ["O", 0.7177, 0.85, 0.6737], ["O", 0.2168, 0.1257, 0.9527], ["O", 0.4232, 0.9161, 0.8254], ["O", 0.9234, 0.9232, 0.787], ["La", 0.5747, 0.7522, 0.8054], ["La", 0.1836, 0.8151, 0.4388], ["La", 0.1339, 0.5914, 0.1533], ["La", 0.9244, 0.778, 0.9799], ["O", 0.2236, 0.1071, 0.2381], ["O", 0.9905, 0.0065, 0.035], ["O", 0.767, 0.0601, 0.1671], ["O", 0.0411, 0.7903, 0.1788], ["O", 0.1847, 0.8355, 0.9249], ["O", 0.4661, 0.1078, 0.6599], ["O", 0.8175, 0.4523, 0.715], ["O", 0.5326, 0.7517, 0.0229], ["O", 0.4512, 0.3053, 0.8153], ["O", 0.714, 0.0094, 0.9087], ["La", 0.3729, 0.4887, 0.9413], ["La", 0.6337, 0.8246, 0.4731], ["La", 0.1634, 0.467, 0.4756], ["Sn", 0.3964, 0.2773, 0.6338], ["O", 0.7573, 0.6904, 0.8985], ["O", 0.5197, 0.3884, 0.5646], ["O", 0.3637, 0.6758, 0.8221], ["O", 0.3141, 0.651, 0.0693], ["O", 0.2853, 0.8316, 0.2738], ["O", 0.5477, 0.4969, 0.2298], ["La", 0.8496, 0.1726, 0.0041], ["La", 0.1695, 0.3313, 0.78], ["O", 0.5469, 0.8968, 0.2867], ["La", 0.163, 0.1399, 0.4647], ["O", 0.4715, 0.8222, 0.6042], ["La", 0.3871, 0.3796, 0.3005], ["Sn", 0.7705, 0.9923, 0.7539], ["O", 0.7873, 0.3254, 0.4465], ["O", 0.0412, 0.5731, 0.342], ["O", 0.0572, 0.4372, 0.6542], ["O", 0.1628, 0.4445, 0.9532]]}, "run_times": ["r²SCAN and HSE06 on the channel's crystal in our DFT code (4 atoms): 11 s on 16 vCPUs (Intel Xeon).", "melt, quench and vibrations of the glass with PET-MAD, 6 runs (92 atoms): 1,355 to 1,589 s each on 4 vCPUs (AMD EPYC).", "r²SCAN relaxation of the glass in our DFT code, 6 runs (92 atoms): 239 to 1,456 s each on 16 vCPUs (Intel Xeon).", "levels of the glass in our DFT code, once with HSE06 and twice with dielectric-dependent PBE0, 6 runs (92 atoms): 382 to 1,175 s each on 16 vCPUs (Intel Xeon).", "melt and quench of the insulator on the channel with PET-MAD, 10 runs (274 atoms): 1,127 to 1,970 s each on 16 vCPUs (AMD EPYC).", "r²SCAN relaxation of the stack in our DFT code, 10 runs (364 atoms): 390 to 1,751 s each on 16 vCPUs (Intel Xeon)."]}